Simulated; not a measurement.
{"formula": "Au5In4Ge", "space_group": "P1", "property": "orbital make-up of the electronic states", "method": {"name": "r²SCAN, with Löwdin's projections of the states", "program": "our DFT code", "known_error": "In our tests on 61 crystals, our DFT code and VASP agreed within 0.05 eV on a centre and 1 point on a share nine times in ten, but another choice of orbitals often changes a share by 10 to 60% of itself, and typically moves a centre by 0.1 eV, or by 0.3 for an early metal's d and 0.7 for a metal's p."}, "notes": ["Our DFT code projects the states on free atoms' orbitals, made orthogonal by Löwdin's method, and our own script averages over energy, so counts and shares are approximate.", "A shell's centre is the mean energy of the middle 80% of its filled states, over all its element's atoms, and its marks are the means around their 10% and 90% points. Its count includes its share of the bonds, so a formally empty shell has one too.", "Energies are from the Fermi level, and states are counted down to −12 eV, or −17 for In 5s, In 5p, Ge 4s and Ge 4p. A shell may have gaps between its marks, so its centre is a mean and needn't be a level. Weight in a distant band can pull a mark far out, and the centre too.", "Densities of states are of both spins, and are converged to about 5%, except beside narrow peaks and in dips. Those at the Fermi level are averaged over about 0.1 eV, so beside a steep edge they take in its tail.", "The rest of the states lies in shells that aren't named, such as most elements' outer s, or in no orbital, as between the atoms. Most metals' empty p shells aren't projected on, so their neighbours' counts and shares take in part of that weight.", "These states are calculated without spin–orbit coupling, which would split Au 5d and In 5p."], "caution": "The crystal's structure or ground state is in some doubt; see the notes after the results.", "values": {"filled_shells": {"Au 5d": {"electrons_per_atom": 9.6, "centre_eV": -4.89, "lower_mark_eV": -6.2, "upper_mark_eV": -3.5}, "In 5s": {"electrons_per_atom": 1.4, "centre_eV": -5.19, "lower_mark_eV": -8.4, "upper_mark_eV": -0.9}, "In 5p": {"electrons_per_atom": 1.9, "centre_eV": -3.86, "lower_mark_eV": -7.9, "upper_mark_eV": -0.6}, "Ge 4s": {"electrons_per_atom": 1.7, "centre_eV": -8.26, "lower_mark_eV": -10.5, "upper_mark_eV": -1.9}, "Ge 4p": {"electrons_per_atom": 2.7, "centre_eV": -3.71, "lower_mark_eV": -7.2, "upper_mark_eV": -0.5}}, "states_at_the_fermi_level_per_eV_per_atom": 0.33, "mean_states_per_eV_per_atom_in_ranges_from_the_fermi_level": {"−1.5 to 0 eV": 0.35, "−0.3 to 0 eV": 0.33, "0 to 0.3 eV": 0.33, "0 to 1.5 eV": 0.35}, "shares_at_the_fermi_level_percent": {"In 5p": 40, "In 5s": 16, "Ge 4p": 14, "Au 5d": 12, "Ge 4s": 2, "the rest": 16}, "states_at_the_fermi_level_per_eV_per_atom_of_its_element": {"Au 5d": 0.079, "In 5s": 0.13, "In 5p": 0.33, "Ge 4s": 0.062, "Ge 4p": 0.47}}, "structure": {"cell": {"a": 5.503, "b": 6.916, "c": 6.639, "alpha": 87.9, "beta": 109.36, "gamma": 115.55}, "sites": [["Au", "1a", 0, 0, 0], ["Au", "1a", 0.1982, 0.6949, 0.532], ["Au", "1a", 0.3343, 0.5141, 0.1988], ["Au", "1a", 0.729, 0.3134, 0.8903], ["Au", "1a", 0.8893, 1.1799, 0.3337], ["In", "1a", 0.2143, 0.3531, 0.7684], ["In", "1a", 0.4077, 0.8774, 0.961], ["In", "1a", 0.4374, 0.1612, 0.4447], ["In", "1a", 0.7735, 0.8108, 0.5661], ["Ge", "1a", 0.8337, 0.631, 0.1514]], "relaxed_in": "r²SCAN", "starting_structure": "a calculated one from the Alexandria database"}, "ground_state": {"method": "r²SCAN", "program": "our DFT code", "energy_above_hull_meV_per_atom": 62, "magnetic_order": "none"}, "notes_on_the_results": {"notes": ["Within 1.5 eV of the Fermi level the density of states, per eV and atom and averaged over about 0.1 eV, is highest (0.37) at −0.50 eV. Within 1.5 eV of the Fermi level it is lowest (0.31) at +0.30 eV.", "The remaining notes are on the crystal's structure and ground state.", "The crystal's relaxation moved far from the starting structure."]}, "run_times": {"this_property": ["Our DFT code, r²SCAN single point with density of states (10 atoms, 252 k-points, 1,694-point k-mesh for the density of states): 2.9 min on 16 vCPUs (AMD EPYC)."]}}